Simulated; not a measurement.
{"formula": "La2MnC2", "space_group": "C2/m", "property": "relaxed structure and formation energy", "method": {"name": "r²SCAN", "program": "dft", "known_error": "On magnetic metals in our tests, it missed measured formation enthalpies by 0.08 eV per atom and volumes by 2% on average. Its competing phases and elements may have used any of our builds. Put on one zero, their energies agreed within 0.13 meV per atom in nine of ten, but about one magnetic run in fifty ended in another state."}, "notes": ["A learned potential took the relaxation's first steps, and DFT finished it. No distortion of lower symmetry was looked for, except any that an order of spins or orbitals brings, so the crystal may be unstable against one.", "The hull is built from a list of measured and predicted phases of these elements, in the same method. Most of those were relaxed by a learned potential and then loosely by DFT, which in a few left the potential's cell as it was.", "In our tests the cohesive energies of 22 transition metals missed by 0.4 eV per atom on average, and a compound carries its elements' errors in proportion.", "The states at the Fermi level are averaged over about 0.1 eV.", "A label such as La1 counts that element's sites, in the structure's order.", "Our list of phases has no other structure of this formula, so none was compared.", "r²SCAN can give a metal moments that are too large, or that the real one lacks, and can choose the wrong order."], "values": {"formation_energy_eV_per_atom": -0.177, "energy_above_hull_meV_per_atom": 95, "cohesive_energy_eV_per_atom": 5.44, "band_gap_eV": 0.0, "states_at_fermi_level_per_eV_per_atom": 0.35, "unenhanced_sommerfeld_coefficient_mJ_per_K2_per_mol_of_atoms": 0.82, "density_g_per_cm3": 6.5, "volume_Å3_per_atom": 18.22, "magnetic_order": "antiferromagnetic", "kind_of_order_is_decided_in_this_method": true, "net_moment_μB_per_formula_unit": 0.0, "dimensions_of_bonding": 3, "is_polar": false, "nearest_neighbours_Å": {"Mn–C": 1.82, "La–C": 2.51}, "neighbours": {"La1": "4 C (1 at 2.51, 1 at 2.72 and 2 at 2.77 Å), 5 Mn (2 at 3.37, 2 at 3.55 and 1 at 3.56 Å) and 8 La at 3.40 to 3.84 Å", "La2": "5 C at 2.57 to 2.83 Å, 3 Mn (1 at 3.15 and 2 at 3.32 Å) and 7 La at 3.49 to 3.84 Å [1 more Mn at 3.76 Å]", "Mn": "3 C (1 at 1.82, 1 at 1.86 and 1 at 1.95 Å), 1 Mn at 2.50 Å and 8 La at 3.15 to 3.56 Å", "C1": "1 Mn at 1.82 Å and 5 La at 2.51 to 2.83 Å", "C2": "2 Mn at 1.86 and 1.95 Å (82° apart) and 4 La (1 at 2.57, 2 at 2.77 and 1 at 2.79 Å)"}, "lowest_mixture_of_other_formulas": [{"formula": "La11Mn3C18", "space_group": "R-3", "share_of_atoms": 0.55, "formation_energy_eV_per_atom": -0.378, "structure_is_from": "the Materials Project"}, {"formula": "La2C", "space_group": "R-3m", "share_of_atoms": 0.272, "formation_energy_eV_per_atom": -0.223, "structure_is_by_analogy": true}, {"formula": "LaMn5", "space_group": "Amm2", "share_of_atoms": 0.178, "formation_energy_eV_per_atom": -0.022, "structure_is_by_analogy": true}], "energy_above_that_mixture_meV_per_atom": 95}, "structure": {"cell": {"a": 11.474, "b": 5.485, "c": 6.822, "beta": 121.91}, "sites": [["La", "4i", 0.0394, 0, 0.2919], ["La", "4i", 0.3141, 0, 0.8642], ["Mn", "4i", 0.3721, 0, 0.3707], ["C", "4i", 0.1935, 0, 0.1341], ["C", "4i", 0.4942, 0, 0.7058]], "relaxed_in": "r²SCAN", "before_relaxation": {"source": "a calculated one from the Alexandria database", "space_group": "C2/m", "cell": {"a": 11.458, "b": 5.449, "c": 6.869, "beta": 122.8}, "sites": [["La", "4i", 0.0442, 0, 0.2987], ["La", "4i", 0.3125, 0, 0.866], ["Mn", "4i", 0.3713, 0, 0.3679], ["C", "4i", 0.1924, 0, 0.125], ["C", "4i", 0.4919, 0, 0.6995]]}}, "notes_on_the_results": {"notes": ["Through its 4 C, La1 shares edges with 5 La, and corners with 4 La (La–C–La 81 to 168°) and 6 Mn. Through its 5 C, La2 shares edges with 7 La and 1 Mn, and corners with 4 La (La–C–La 81 to 176°) and 5 Mn. Through its 3 C, Mn shares edges with 1 La and 1 Mn, and corners with 11 La.", "The formation energy is relative to double hcp La, antiferromagnetic δ-Mn (lower in r²SCAN than its usual form) and graphite."]}, "run_times": {"relaxation_and_ground_state": ["The learned potential PET-OMat, first guess at the structure, which DFT may not use (10 atoms): 10 s on 4 vCPUs (AMD EPYC).", "r²SCAN single point, 3 runs (10 atoms): from 17 s (256 k-points, light settings) to 25 s (60 k-points, spin-polarised) on 4 vCPUs (AMD EPYC), summing to 61 s.", "r²SCAN single point, 30 runs: from 11 s (10 atoms, 240 k-points, spin-polarised, light settings) to 37 s (20 atoms, 240 k-points, spin-polarised) on 16 vCPUs (AMD EPYC), summing to 10 min.", "r²SCAN relaxation, 6 runs: from 21 s (10 atoms, 240 k-points, 6 steps) to 64 s (20 atoms, 120 k-points, spin-polarised, 10 steps) on 16 vCPUs (AMD EPYC), summing to 4.1 min.", "r²SCAN single point with band energies (20 atoms, 252 k-points, bands at 198 k-points, spin-polarised): 73 s on 16 vCPUs (AMD EPYC).", "Together these used 4.2 vCPU-hours."]}}